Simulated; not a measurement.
{"formula": "Sr3AcSb2N", "space_group": "Immm", "property": "relaxed structure and formation energy", "method": {"name": "r²SCAN+rVV10", "program": "dft", "known_error": "On compounds with a large volume per atom in our tests, it missed measured formation enthalpies by 0.06 eV per atom and volumes by 1.7% on average."}, "notes": ["A learned potential took the relaxation's first steps, and DFT finished it. No distortion of lower symmetry was looked for, except any that an order of spins or orbitals brings, so the crystal may be unstable against one.", "The values with spin–orbit coupling rest on a further run, with no atom moved. All the others leave it out.", "The hull is built from a list of measured and predicted phases of these elements, in the same method. Most of those were relaxed by a learned potential and then loosely by DFT, which in a few left the potential's cell as it was.", "A label such as Sr1 counts that element's sites, in the structure's order.", "Our list of phases has no other structure of this formula, so none was compared.", "Actinium has no stable isotope, so this crystal is radioactive.", "Without spin–orbit coupling, a narrow gap in r²SCAN+rVV10 of a compound of Sb, Te, Hg or Tl can be too wide as well as too narrow."], "caution": "Some of these results are doubtful; see the notes after them.", "structure": {"cell": {"a": 5.106, "b": 5.108, "c": 17.133}, "sites": [["Sr", "2a", 0, 0, 0], ["Sr", "4j", 0.5, 0, 0.3334], ["Ac", "2c", 0.5, 0.5, 0], ["Sb", "4j", 0.5, 0, 0.1385], ["N", "2d", 0.5, 0, 0.5]], "relaxed_in": "r²SCAN+rVV10", "before_relaxation": {"source": "a calculated one from the Alexandria database", "space_group": "Immm", "cell": {"a": 5.143, "b": 5.152, "c": 17.27}, "sites": [["Sr", "2a", 0, 0, 0], ["Sr", "4j", 0.5, 0, 0.3335], ["Ac", "2c", 0.5, 0.5, 0], ["Sb", "4j", 0.5, 0, 0.1383], ["N", "2d", 0.5, 0, 0.5]]}}, "values": {"formation_energy_eV_per_atom": -1.304, "energy_above_hull_meV_per_atom": 0, "cohesive_energy_eV_per_atom": 4.17, "band_gap_eV": 0.52, "gap_is_direct": false, "least_direct_gap_eV": 0.53, "density_g_per_cm3": 5.55, "volume_Å3_per_atom": 31.92, "magnetic_order": "none", "formation_energy_with_spin_orbit_eV_per_atom": -1.306, "band_gap_with_spin_orbit_eV": 0.51, "least_direct_gap_with_spin_orbit_eV": 0.54, "dimensions_of_bonding": 3, "is_polar": false, "nearest_neighbours_Å": {"Ac–N": 2.55, "Sr–N": 2.55, "Sr–Sb": 3.34}, "neighbours": {"Sr1": "2 N at 2.55 Å (180° apart), 4 Sb at 3.49 Å and 4 Ac at 3.61 Å", "Sr2": "1 N at 2.85 Å, 5 Sb (1 at 3.34 and 4 at 3.64 Å), 2 Ac at 3.83 Å and 2 Sr at 3.83 Å", "Ac": "2 N at 2.55 Å (180° apart), 4 Sb at 3.49 Å and 8 Sr (4 at 3.61 and 4 at 3.83 Å)", "Sb": "7 Sr (1 at 3.34, 2 at 3.49 and 4 at 3.64 Å) and 2 Ac at 3.49 Å", "N": "2 Ac at 2.55 Å and 4 Sr (2 at 2.55 and 2 at 2.85 Å) [NAc₂Sr₄ octahedron, uneven bonds]"}, "lowest_mixture_of_other_formulas": [{"formula": "Sr3AcSb3", "space_group": "P2_13", "share_of_atoms": 0.5, "formation_energy_eV_per_atom": -1.36, "structure_is_from": "Alexandria"}, {"formula": "Sr3SbN", "space_group": "Pm-3m", "share_of_atoms": 0.357, "formation_energy_eV_per_atom": -1.17, "structure_is_from": "the Materials Project"}, {"formula": "AcN", "space_group": "Fm-3m", "share_of_atoms": 0.143, "formation_energy_eV_per_atom": -1.354, "structure_is_by_analogy": true}], "energy_above_that_mixture_meV_per_atom": -13}, "notes_on_the_results": {"notes": ["With a gap as narrow as this crystal's, r²SCAN+rVV10 can put the wrong valley lowest, as it does in Ge.", "The formation energy is relative to fcc Sr (ferromagnetic in r²SCAN+rVV10, unlike the real metal; the moments lower that metal by about 8 meV per Sr atom), fcc Ac, rhombohedral Sb and N₂ molecules.", "No moments survive from a start with parallel spins.", "The band gap is indirect, from Γ to the zone-boundary point k = (0, 0, 1). The least direct gap lies at the zone-boundary point k = (0, 0, 1). Here k is in the reciprocal axes of the conventional cell."]}, "run_times": {"relaxation_and_ground_state": ["The learned potential PET-MAD, first guess at the structure, which DFT may not use (7 atoms): 11 s on 4 vCPUs (AMD EPYC).", "r²SCAN+rVV10 single point, 4 runs (7 atoms): from 27 s (64 k-points) to 46 s (48 k-points, spin-polarised) on 4 vCPUs, summing to 2.5 min.", "r²SCAN+rVV10 relaxation (7 atoms, 120 k-points, 6 steps): 30 s on 16 vCPUs (AMD EPYC).", "r²SCAN+rVV10 single point with band energies (7 atoms, 96 k-points, bands at 98 k-points): 10 s on 16 vCPUs (AMD EPYC).", "r²SCAN+rVV10 single point with band energies (7 atoms, 96 k-points, bands at 8 k-points): 23 s on 4 vCPUs (Intel Xeon).", "r²SCAN+rVV10+SOC single point with band energies (7 atoms, 64 k-points, bands at 11 k-points): 25 s on 16 vCPUs (AMD EPYC).", "Together these used 29 vCPU-minutes."]}}